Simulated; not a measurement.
{"material": "amorphous SiO₂/largely crystalline HfO₂ with an oxide layer of 75% U and 25% Te", "family": "dipole layers between amorphous silica and largely crystalline hafnia", "design": {"dopant": "Te", "codopant": "U", "share": 75}, "added_cations_1e14_per_cm2": {"Te": 1.81, "U": 5.44}, "method": "Learned potentials made this structure. NEP89 quenched the two films, and PET-MAD relaxed them, and then, with every mass set to 25 u, melted the middle of the stack at 5000 K, held it at 3200 K for 4.5 ps, cooled it to 1400 K in 9 ps and then to 100 K, and relaxed it. r²SCAN at 500 eV (PAW, Γ point, dipole correction) then relaxed it for up to 12 steps, towards 0.12 eV/Å. Atoms tagged 0 stayed where the potentials put them, and those tagged 2 moved as one body. The undoped stacks' and crystalline oxides' values were calculated beforehand in the DFT code, with the same PAW files. A threshold shift is the vacuum step of a blank, which is the same stack with a layer of HfO₂, less this stack's.", "check_against_measurements": "This method missed its check: for six elements, differences between mean shifts were 0.32 V off, where 0.25 was allowed and predicting no change gives 0.44. That supports a large change's direction, and not its size. The other quantities are unchecked. No measured shift was compared for Te. No measured shift was compared for U.", "limits": "There is no silicon channel, gate metal or fixed charge, and the layer was put at the interface by hand. The potentials have no explicit long-range electrostatics. PET-MAD's energies favour large dipoles more than r²SCAN's do, so it probably exaggerates differences between layers. The slab's free faces can set its gap. The melt's height is fixed by an assumed volume for each oxide, which the added thickness mostly repeats.", "note": "This is one small glass. Its step scatters from glass to glass by 0.6 to 1.2 V, depending on the layer, so only the mean of many is a prediction. A state's shares are as the DFT code divides it among the atoms, and another division would give other shares.", "zero_of_the_shifts": "The blank only adds HfO₂ to HfO₂, which should shift nothing, yet its vacuum step lies 0.26 ± 0.05 V from that of the stack with no layer, for an unknown cause. So the zero of these shifts is unsure by about that much, and those from the blank were mostly more negative than the measured ones.", "threshold_shift_of_all_cells_V": {"mean": -0.305, "standard_error": 0.071, "cells": 121, "mean_from_the_stack_with_no_layer": -0.029}, "r2SCAN": {"vacuum_step_hafnia_less_silica_eV": -1.563, "slab_gap_eV": 2.007, "highest_filled_state_shares": {"Si": 0.0, "O": 0.94, "Hf": 0.03, "Te": 0.0, "U": 0.02}, "lowest_empty_state_shares": {"Si": 0.0, "O": 0.11, "Hf": 0.01, "Te": 0.0, "U": 0.87}, "threshold_shift_V": 0.167, "largest_force_left_eV_per_angstrom": 0.108, "dopants": {"Te": {"effective_coordination_number": 2.97, "oxygen_bond_angstrom": 1.872, "share_of_its_oxygens_on_Si": 0.5, "share_of_its_oxygens_on_Hf": 0.33}, "U": {"effective_coordination_number": 4.3, "oxygen_bond_angstrom": 1.997, "share_of_its_oxygens_on_Si": 0.21, "share_of_its_oxygens_on_Hf": 0.62}}, "Si_O_Si_bridges": 43, "oxygens_on_one_Si": 10, "O_O_bonds": 0}, "structure_from_the_learned_potentials": {"cell_angstrom": [10.5, 10.5, 30.0], "elements": "Si O O Si O O O O O O O O O O Si O O O O Si O Si O Si O O O Si O O Si O Si Si O O O O O Si O O Si Si Si Si Si O O O O O O Si Si O O O Si Si Si Si O O O O O O Si Si O O O O Hf O O Hf Hf O O Hf O O O O O Hf Hf O O Hf Hf O O Hf O O O O O Hf O O O Hf Hf Hf O O Hf O O O Hf O O O O O O O O Hf O Hf Hf Hf Hf O O O O O O O O Hf Hf Hf Hf O O O O O O O Te U O O O O O O Te U U U O O U O O O O O O O O U O O", "tags": "100111110011010010000000101011011001100100010100000110010011110011111001221221222221111112221121211121212221121212221122112211212111221212221111111111111111111111111111111111", "positions_angstrom": [[5.599, 4.989, 9.651], [6.033, 1.217, 6.118], [3.886, 8.082, 8.434], [3.662, 2.983, 11.022], [7.263, 1.92, 13.86], [9.88, 7.606, 10.747], [6.74, 0.393, 11.93], [2.694, 3.739, 12.064], [4.447, 2.524, 7.845], [1.002, 2.716, 5.082], [4.643, 2.15, 12.013], [6.85, 4.035, 9.953], [8.086, 0.843, 7.804], [1.552, 8.189, 9.6], [3.244, 1.565, 8.374], [6.092, 9.52, 7.65], [0.152, 5.42, 9.351], [9.304, 9.105, 7.853], [6.905, 5.936, 5.847], [1.547, 9.244, 5.685], [5.449, 5.414, 8.097], [9.769, 4.477, 8.314], [0.288, 3.91, 7.214], [2.596, 6.413, 5.808], [6.627, 3.335, 17.402], [10.462, 9.365, 5.406], [7.696, 9.6, 9.936], [6.982, 0.121, 6.82], [5.963, 1.304, 16.216], [4.307, 4.188, 10.145], [2.14, 1.703, 5.696], [8.978, 5.093, 11.235], [5.734, 6.816, 12.093], [4.805, 9.402, 8.621], [7.857, 9.764, 5.752], [7.216, 5.068, 15.581], [3.947, 3.044, 16.268], [8.753, 5.523, 7.624], [1.642, 5.239, 5.21], [0.064, 10.133, 13.086], [5.622, 3.816, 5.946], [9.032, 7.354, 5.789], [8.516, 5.862, 6.06], [7.627, 6.215, 14.505], [4.952, 2.414, 6.294], [7.927, 1.326, 12.533], [9.152, 8.893, 6.218], [4.192, 6.049, 5.789], [2.104, 0.169, 5.144], [2.278, 7.878, 5.103], [9.487, 4.816, 5.199], [2.939, 2.002, 9.908], [10.141, 10.245, 9.792], [5.515, 5.344, 6.461], [2.284, 7.912, 8.185], [5.152, 9.619, 10.17], [2.138, 6.531, 7.363], [2.01, 1.713, 7.332], [8.778, 10.203, 8.89], [0.352, 8.893, 10.45], [10.307, 6.003, 10.842], [8.314, 3.772, 10.55], [3.814, 0.082, 8.212], [1.738, 9.137, 7.289], [9.14, 3.314, 9.216], [9.181, 3.2, 17.095], [5.842, 6.312, 10.56], [9.25, 0.425, 12.624], [6.506, 9.586, 11.037], [0.465, 4.179, 5.624], [3.65, 2.209, 5.347], [4.746, 0.098, 14.141], [7.211, 10.209, 24.852], [1.963, 3.198, 24.87], [7.398, 8.391, 20.83], [1.964, 10.202, 24.857], [4.407, 6.695, 24.918], [4.411, 8.517, 20.657], [5.836, 3.198, 23.378], [9.651, 3.202, 24.916], [7.211, 3.205, 24.846], [0.591, 10.203, 23.386], [9.652, 6.705, 24.909], [0.988, 3.14, 21.173], [5.916, 6.827, 21.306], [3.418, 0.27, 16.96], [0.6, 10.47, 21.276], [7.278, 1.449, 20.698], [7.906, 1.656, 17.012], [1.963, 6.705, 24.868], [4.407, 3.192, 24.913], [0.593, 3.204, 23.395], [8.182, 4.646, 20.975], [0.569, 8.668, 19.044], [9.976, 4.952, 23.1], [2.097, 9.756, 18.156], [1.999, 8.45, 22.906], [7.015, 5.03, 19.423], [0.914, 0.882, 18.964], [0.903, 9.535, 11.843], [7.248, 8.452, 22.901], [9.85, 10.246, 19.673], [9.974, 8.454, 23.094], [1.714, 4.225, 14.421], [2.002, 4.955, 22.913], [8.506, 8.453, 24.483], [3.255, 1.445, 24.491], [5.127, 5.081, 20.144], [5.303, 8.879, 16.521], [7.249, 4.96, 22.897], [1.91, 1.423, 20.669], [4.406, 10.195, 24.916], [0.675, 6.548, 21.22], [9.652, 10.203, 24.909], [8.502, 1.453, 24.48], [7.246, 1.453, 22.894], [9.235, 1.087, 15.545], [8.612, 8.559, 19.189], [9.975, 1.456, 23.096], [4.72, 1.446, 23.094], [5.789, 9.947, 21.333], [3.503, 3.99, 20.821], [4.725, 4.949, 23.103], [3.255, 8.445, 24.492], [8.364, 10.228, 21.098], [8.178, 4.736, 17.695], [8.503, 4.952, 24.483], [5.169, 4.887, 16.297], [5.837, 10.198, 23.383], [3.125, 9.85, 19.974], [9.481, 4.873, 19.392], [8.306, 2.533, 11.545], [1.999, 1.457, 22.906], [4.723, 8.446, 23.1], [4.144, 6.237, 15.346], [7.213, 6.704, 24.862], [2.565, 9.067, 14.211], [0.594, 6.703, 23.391], [5.842, 6.699, 23.388], [3.258, 4.946, 24.496], [10.004, 6.892, 19.383], [7.534, 7.667, 15.238], [8.457, 1.092, 18.891], [2.722, 8.166, 17.125], [6.719, 6.08, 13.166], [8.682, 2.766, 20.987], [6.297, 6.463, 17.409], [4.149, 6.557, 12.528], [0.572, 1.278, 15.745], [4.636, 1.994, 17.786], [1.316, 5.827, 18.883], [3.212, 2.076, 19.206], [6.295, 8.345, 12.06], [0.978, 0.682, 13.956], [1.432, 6.866, 14.542], [7.85, 9.839, 16.99], [10.298, 7.481, 15.161], [2.577, 5.404, 13.362], [3.768, 8.782, 15.482], [7.2, 8.138, 17.33], [6.13, 3.408, 21.202], [4.558, 4.639, 18.294], [1.95, 5.111, 20.567], [9.003, 6.641, 17.526], [1.026, 5.884, 11.9], [5.846, 1.25, 19.135], [9.986, 8.858, 13.916], [8.638, 6.766, 20.973], [5.922, 8.429, 19.309], [3.599, 6.614, 20.379], [0.739, 10.09, 16.547], [5.122, 1.912, 14.115], [9.267, 6.142, 14.21], [5.175, 3.787, 14.257]]}, "structure_after_r2SCAN": {"cell_angstrom": [10.5, 10.5, 30.0], "elements": "Si O O Si O O O O O O O O O O Si O O O O Si O Si O Si O O O Si O O Si O Si Si O O O O O Si O O Si Si Si Si Si O O O O O O Si Si O O O Si Si Si Si O O O O O O Si Si O O O O Hf O O Hf Hf O O Hf O O O O O Hf Hf O O Hf Hf O O Hf O O O O O Hf O O O Hf Hf Hf O O Hf O O O Hf O O O O O O O O Hf O Hf Hf Hf Hf O O O O O O O O Hf Hf Hf Hf O O O O O O O Te U O O O O O O Te U U U O O U O O O O O O O O U O O", "tags": "100111110011010010000000101011011001100100010100000110010011110011111001221221222221111112221121211121212221121212221122112211212111221212221111111111111111111111111111111111", "positions_angstrom": [[5.556, 5.024, 9.653], [6.033, 1.217, 6.118], [3.886, 8.082, 8.434], [3.534, 3.042, 10.971], [6.994, 1.91, 13.834], [9.821, 7.661, 10.658], [6.596, 0.5, 11.808], [2.552, 3.864, 11.949], [4.447, 2.524, 7.845], [1.002, 2.716, 5.082], [4.448, 2.184, 12.013], [6.809, 4.094, 10.013], [8.086, 0.843, 7.804], [1.55, 8.218, 9.606], [3.244, 1.565, 8.374], [6.092, 9.52, 7.65], [0.152, 5.43, 9.345], [9.304, 9.105, 7.853], [6.905, 5.936, 5.847], [1.547, 9.244, 5.685], [5.449, 5.414, 8.097], [9.769, 4.477, 8.314], [0.288, 3.91, 7.214], [2.596, 6.413, 5.808], [6.272, 3.276, 17.192], [10.462, 9.365, 5.406], [7.706, 9.625, 9.941], [6.982, 0.121, 6.82], [5.599, 1.202, 16.09], [4.267, 4.203, 10.124], [2.14, 1.703, 5.696], [8.956, 5.158, 11.228], [5.632, 6.902, 12.041], [4.805, 9.402, 8.621], [7.857, 9.764, 5.752], [6.969, 5.031, 15.498], [3.611, 2.921, 16.077], [8.753, 5.523, 7.624], [1.642, 5.239, 5.21], [-0.134, 10.124, 13.044], [5.622, 3.816, 5.946], [9.032, 7.354, 5.789], [8.516, 5.862, 6.06], [7.379, 6.199, 14.449], [4.952, 2.414, 6.294], [7.759, 1.38, 12.515], [9.152, 8.893, 6.218], [4.192, 6.049, 5.789], [2.104, 0.169, 5.144], [2.278, 7.878, 5.103], [9.487, 4.816, 5.199], [2.864, 2.023, 9.881], [10.149, 10.303, 9.749], [5.515, 5.344, 6.461], [2.284, 7.912, 8.185], [5.133, 9.586, 10.168], [2.138, 6.531, 7.363], [2.01, 1.713, 7.332], [8.775, 10.217, 8.875], [0.324, 8.937, 10.406], [10.25, 6.073, 10.786], [8.281, 3.825, 10.579], [3.814, 0.082, 8.212], [1.738, 9.137, 7.289], [9.106, 3.349, 9.246], [8.838, 3.099, 17.024], [5.718, 6.384, 10.516], [9.034, 0.4, 12.6], [6.493, 9.617, 11.012], [0.465, 4.179, 5.624], [3.65, 2.209, 5.347], [4.415, 0.073, 13.998], [6.757, 10.088, 24.709], [1.509, 3.077, 24.726], [6.973, 8.32, 20.698], [1.509, 10.082, 24.714], [3.952, 6.574, 24.775], [3.991, 8.363, 20.528], [5.382, 3.077, 23.235], [9.196, 3.081, 24.772], [6.756, 3.084, 24.702], [0.136, 10.082, 23.242], [9.198, 6.584, 24.766], [0.531, 3.041, 21.032], [5.495, 6.692, 21.153], [3.042, 0.21, 16.802], [0.171, 10.369, 21.135], [6.868, 1.392, 20.573], [7.534, 1.567, 16.888], [1.509, 6.584, 24.725], [3.953, 3.072, 24.77], [0.138, 3.083, 23.251], [7.886, 4.606, 20.876], [0.156, 8.607, 18.861], [9.522, 4.832, 22.957], [1.713, 9.698, 18.022], [1.545, 8.33, 22.762], [6.658, 4.834, 19.342], [0.503, 0.811, 18.844], [0.781, 9.573, 11.836], [6.793, 8.331, 22.757], [9.433, 10.177, 19.534], [9.52, 8.333, 22.951], [1.815, 4.21, 14.376], [1.548, 4.834, 22.769], [8.051, 8.332, 24.339], [2.801, 1.324, 24.348], [4.755, 4.886, 20.054], [4.928, 8.823, 16.483], [6.795, 4.84, 22.753], [1.471, 1.344, 20.564], [3.952, 10.074, 24.773], [0.259, 6.428, 21.069], [9.198, 10.082, 24.765], [8.048, 1.332, 24.336], [6.792, 1.333, 22.751], [8.89, 1.019, 15.456], [8.192, 8.494, 19.05], [9.521, 1.335, 22.952], [4.265, 1.325, 22.951], [5.336, 9.811, 21.184], [3.042, 3.838, 20.631], [4.27, 4.828, 22.96], [2.801, 8.324, 24.348], [7.931, 10.15, 20.959], [7.828, 4.643, 17.591], [8.049, 4.832, 24.34], [4.886, 4.809, 16.179], [5.383, 10.078, 23.24], [2.703, 9.649, 19.829], [9.154, 4.809, 19.298], [8.252, 2.634, 11.638], [1.545, 1.337, 22.763], [4.269, 8.326, 22.957], [3.867, 6.192, 15.222], [6.758, 6.583, 24.719], [2.219, 8.991, 14.121], [0.139, 6.583, 23.248], [5.388, 6.578, 23.245], [2.804, 4.825, 24.353], [9.623, 6.854, 19.237], [7.12, 7.646, 15.155], [8.082, 1.041, 18.774], [2.315, 8.154, 16.902], [6.556, 6.035, 13.069], [8.259, 2.699, 20.909], [5.933, 6.322, 17.341], [4.058, 6.763, 12.521], [0.201, 1.282, 15.707], [4.233, 1.924, 17.658], [0.934, 5.789, 18.71], [2.842, 1.831, 19.104], [6.328, 8.38, 12.049], [0.712, 0.7, 13.956], [1.156, 6.724, 14.549], [7.45, 9.756, 16.876], [10.097, 7.492, 15.137], [2.471, 5.497, 13.29], [3.479, 8.744, 15.332], [6.812, 8.048, 17.241], [5.624, 3.218, 21.077], [4.195, 4.403, 18.189], [1.529, 5.009, 20.385], [8.622, 6.561, 17.412], [0.959, 6.018, 11.88], [5.516, 1.191, 18.934], [9.805, 8.806, 13.827], [8.246, 6.722, 20.83], [5.511, 8.297, 19.171], [3.187, 6.414, 20.258], [0.352, 10.086, 16.458], [4.855, 1.893, 14.066], [9.022, 6.188, 14.231], [4.952, 3.795, 14.214]]}, "run_times": ["melt and quench of 2 cells with the learned potential PET-MAD, 64 runs (174 atoms): 2,227 to 6,177 s each on 4 vCPUs (AMD EPYC, Intel Xeon).", "r²SCAN relaxation, 127 runs (174 atoms): 573 to 6,241 s each on 16 vCPUs (AMD EPYC, Intel Xeon).", "HSE06 single point, 4 runs (174 atoms): 844 to 1,177 s each on 16 vCPUs (AMD EPYC)."]}